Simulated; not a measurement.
{"formula": "CoRu3Ga4", "space_group": "P4/mmm", "property": "magnetic ordering temperature, exchange couplings and magnons", "method": {"name": "r²SCAN linear response, with a classical Monte Carlo", "program": "The DFT code and UppASD 6.0.2"}, "notes": ["The spins are turned slightly, with all the electrons free to relax, and the energy is mapped on E = −Σ J e·e over pairs of unit vectors, so a positive J favours parallel spins.", "The response is on a k-mesh of 576 points, with 172 empty bands and a smearing of 0.1 eV.", "The model leaves out anisotropy, which can hold a collinear order against a small gain.", "The Curie–Weiss temperature is much rougher than an ordering temperature, and can have the wrong sign where couplings compete.", "A coupling's neighbours are the number of such pairs that an atom of its first site has, on average.", "The remaining notes are on the crystal's structure and ground state.", "r²SCAN puts the magnetic metals Cr, Fe and Co too low in energy beside many of their compounds, so one that has been made can seem unstable, most of all where that element is among its competing phases.", "r²SCAN can give a metal moments that are too large, or that the real one lacks, and can choose the wrong order."], "caution": "Some of these results are doubtful; see the notes after them.", "values": {"neel_temperature_K": null, "mean_field_temperature_K": null, "curie_weiss_temperature_K": -149, "model_keeps_the_order": false, "magnon_bandwidth_meV": null, "mean_spins_within_spheres_μB": {"Co": 0.9}, "chief_couplings": [{"pair": "Co–Co", "distance_Å": 2.98, "neighbours": 2, "spins": "opposed", "J_meV": 5.2}, {"pair": "Co–Co", "distance_Å": 2.98, "neighbours": 2, "spins": "parallel", "J_meV": -1.9}, {"pair": "Co–Co", "distance_Å": 4.21, "neighbours": 4, "spins": "opposed", "J_meV": -11.1}, {"pair": "Co–Co", "distance_Å": 5.95, "neighbours": 2, "spins": "parallel", "J_meV": 5.4}, {"pair": "Co–Co", "distance_Å": 5.95, "neighbours": 2, "spins": "parallel", "J_meV": -1.3}, {"pair": "Co–Co", "distance_Å": 6.65, "neighbours": 8, "spins": "half opposed", "J_meV": -0.6}, {"pair": "Co–Co", "distance_Å": 8.93, "neighbours": 2, "spins": "opposed", "J_meV": -2.7}, {"pair": "Co–Co", "distance_Å": 8.93, "neighbours": 2, "spins": "parallel", "J_meV": 0.2}, {"pair": "Co–Co", "distance_Å": 11.81, "neighbours": 2, "spins": "parallel", "J_meV": 2.7}, {"pair": "Co–Co", "distance_Å": 12.18, "neighbours": 4, "spins": "opposed", "J_meV": 0.9}, {"pair": "Co–Co", "distance_Å": 12.18, "neighbours": 4, "spins": "parallel", "J_meV": 0.2}]}, "structure": {"cell": {"a": 2.976, "c": 11.815}, "sites": [["Co", "1a", 0, 0, 0], ["Ru", "1b", 0, 0, 0.5], ["Ru", "2g", 0, 0, 0.2427], ["Ga", "2h", 0.5, 0.5, 0.1177], ["Ga", "2h", 0.5, 0.5, 0.372]], "relaxed_in": "r²SCAN", "starting_structure": "a calculated one from the Alexandria database"}, "ground_state": {"method": "r²SCAN", "program": "dft", "energy_above_hull_meV_per_atom": 43, "magnetic_order": "antiferromagnetic"}, "notes_on_the_results": {"notes": ["With all its spins parallel, the crystal lies 14 meV per spin above this order in r²SCAN, which is far less than in the model. So its spins don't follow the model, and none of these values can be relied on.", "In this calculation it is a metal.", "All of one atom's couplings add up to: Co +44.0 meV. In such a sum each counts as positive where it favours this order. The model fades them out between 7 and 14 Å, and each sum is of the faded ones, though the chief couplings are given whole. Pairs that the crystal's symmetry relates have different couplings in this order, which no Heisenberg model on a rigid lattice would give. One cause may be that the order strains the cell, so that the pairs' lengths differ from those listed by up to 0.05 Å. The couplings are therefore averaged, and then add up to: Co +54.2 meV. In the model, parallel spins lie 46 meV per spin above this order, with the structure held.", "In the model this order is stable against every small turn, so no spiral, canting or other order lies lower. That is for the averaged couplings. With those that were calculated, a small turn lowers this order's energy markedly, so a canted state or another order may lie lower.", "In a classical Monte Carlo (UppASD) it orders at 127 K, against 210 K in mean field. Moments this small change their size as they turn, which the model leaves out, so the temperatures may be wrong by a factor of two or more.", "Magnons, by UppASD's linear spin-wave theory without anisotropy: their band is 149 meV wide, and long waves travel at 57 km/s in the fastest direction and 30 in the slowest. The higher magnons would be broadened by the electrons' spin flips. The model holds these small moments at a fixed size, so its magnons may be far off.", "Since the couplings that were calculated leave this order far from stable, neither its ordering temperatures nor its magnons count as values.", "The remaining notes are on the crystal's structure and ground state.", "In its magnetic order, a distortion strains the crystal by up to 0.5%, which is averaged out in the structure that is given."]}, "run_times": {"this_property": ["r²SCAN single point (16 atoms, 80 k-points, spin-polarised, light settings): 18 s on 4 vCPUs (AMD EPYC).", "r²SCAN single point with exchange couplings (16 atoms, 576 k-points, spin-polarised): 42 min on 16 vCPUs (AMD EPYC).", "UppASD, classical Heisenberg Monte Carlo temperature scan with the model's ground state and spin waves (2 spins and 110 couplings per cell, supercells of some thousands of spins): 25 s on 16 vCPUs (AMD EPYC).", "Together these used 11 vCPU-hours."]}}